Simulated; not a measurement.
{"formula": "YNiIn2", "space_group": "Cmcm", "property": "Raman spectrum", "method": {"name": "harmonic modes at Γ, from force constants by perturbation theory in r²SCAN", "program": "The DFT code, with our own scripts for the modes and their symmetries", "known_error": "In our tests on 8 metals, half of 23 measured Raman lines were met within 2.1%, but three were 13 to 15% off."}, "notes": ["The lines' areas aren't calculated.", "The k-points can move a metal's low modes far: in our tests a denser mesh raised one by half in one metal, and made a large imaginary one real in another."], "caution": "Some of these results are doubtful; see the notes after them.", "values": {"lines_allowed_by_symmetry": 12, "strongest_line_cm-1": null, "strongest_line_percent_of_area": null, "strongest_line_efficiency_1e-9_per_cm_per_sr": null, "total_efficiency_1e-9_per_cm_per_sr": null, "lines": [{"frequency_cm-1": 94, "symmetry": "B3g", "kinetic_energy_and_motion": "In 72%, Y 24%"}, {"frequency_cm-1": 95, "symmetry": "B1g", "kinetic_energy_and_motion": "In 65%, Ni 18%, Y 17%"}, {"frequency_cm-1": 99, "symmetry": "Ag", "kinetic_energy_and_motion": "Y 58%, In 42%"}, {"frequency_cm-1": 119, "symmetry": "B3g", "kinetic_energy_and_motion": "In 86%"}, {"frequency_cm-1": 123, "symmetry": "Ag", "kinetic_energy_and_motion": "Ni 78%, In 20%"}, {"frequency_cm-1": 127, "symmetry": "B2g", "kinetic_energy_and_motion": "In 100%"}, {"frequency_cm-1": 134, "symmetry": "B1g", "kinetic_energy_and_motion": "Y 74%, Ni 22%"}, {"frequency_cm-1": 156, "symmetry": "B3g", "kinetic_energy_and_motion": "Y 69%, In 28%"}, {"frequency_cm-1": 156, "symmetry": "Ag", "kinetic_energy_and_motion": "In 73%, Y 26%"}, {"frequency_cm-1": 181, "symmetry": "Ag", "kinetic_energy_and_motion": "In 64%, Ni 21%"}, {"frequency_cm-1": 190, "symmetry": "B1g", "kinetic_energy_and_motion": "Ni 60%, In 31%"}, {"frequency_cm-1": 198, "symmetry": "B3g", "kinetic_energy_and_motion": "Ni 78%"}], "optical_modes_by_where_symmetry_allows_them": {"Raman": "4Ag + 3B1g + B2g + 4B3g", "infrared": "3B1u + 3B2u + 2B3u", "neither Raman nor infrared": "Au"}}, "structure": {"cell": {"a": 4.311, "b": 10.467, "c": 7.3}, "sites": [["Y", "4c", 0, 0.0674, 0.25], ["Ni", "4c", 0, 0.7876, 0.25], ["In", "8f", 0, 0.3553, 0.0496]], "relaxed_in": "r²SCAN", "starting_structure": "a measured one from the Crystallography Open Database"}, "ground_state": {"method": "r²SCAN", "program": "dft", "energy_above_hull_meV_per_atom": 0, "magnetic_order": "none"}, "notes_on_the_results": {"notes": ["In r²SCAN the crystal has no gap, so any laser would be in resonance.", "A separate calculation of its harmonic spectrum, by frozen waves, found no imaginary mode at its own wavevectors."]}, "run_times": {"this_property": ["r²SCAN DFPT Γ-point phonons with their ground state (8 atoms, 540 k-points): 11 min on 16 vCPUs (AMD EPYC)."]}}